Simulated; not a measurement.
{"formula": "Mn0.25Fe0.75CoP", "space_group": "Pnma", "property": "random alloy", "of": {"alloy": "Mn1-xFexCoP", "x": 0.75}, "method": {"name": "r²SCAN on a special quasirandom cell of 60 atoms, at 0 K and without the entropy of mixing", "program": "The DFT code, and icet 4.0 for the arrangement", "known_error": "We have no test on such alloys, and in our tests on eight alloys of two metals, the mixing energy missed the measured or fitted one by 17 meV per atom on average, and by 48 in Cu–Au."}, "notes": ["The cell's spins were started in the ferromagnetic order that was found for FeCoP, but any on Mn as they lie in MnCoP. No other start was tried, so a lower state may exist, and a real alloy's spins may be disordered. The mixing energy is taken from each end member's own lowest state, which for MnCoP is ferromagnetic.", "In our tests on metals, r²SCAN made strong magnets' moments 14% too large on average, and gave moments to many that have no magnetic order, which can also shift a mixing energy.", "Without a U, r²SCAN's gap in a compound with moments on an open d shell can be several times too narrow, or missing.", "r²SCAN puts the magnetic metals Cr, Fe and Co too low in energy beside many of their compounds, so one that has been made can seem unstable, most of all where that element is among its competing phases. In our tests, the formation energies of CoSb, Co₂P, Zr₂Co, HfCo₂, FeGe, FeSi and Cr₃Si lay about 0.1 to 0.2 eV per atom above measured ones, but those of Pt's alloys with Cr or Fe (CrPt₃, FePt, FePt₃ and Fe₃Pt) lay about as far below."], "caution": "Some of these results are doubtful; see the notes after them.", "values": {"mixing_energy_meV_per_atom": 0.4, "interaction_parameter_eV_per_shared_site": 0.007, "formation_energy_eV_per_atom": -0.484, "net_spin_moment_μB_per_atom": 0.82, "mean_sizes_of_spin_moments_in_atomic_spheres_μB": {"Fe": 2.23, "Mn": 3.13, "Co": 0.12}, "density_g_per_cm3": 7.37, "volume_Å3_per_atom": 10.93, "volume_above_vegards_law_percent": 0.3}, "structure": {"cell": {"a": 5.845, "b": 3.454, "c": 6.497}, "sites": [[{"Mn": 0.25, "Fe": 0.75}, "4c", 0.033, 0.25, 0.1609], ["Co", "4c", 0.1399, 0.25, 0.5652], ["P", "4c", 0.2664, 0.25, 0.8752]], "relaxed_in": "r²SCAN", "starting_structure": "one between the relaxed MnCoP and FeCoP, both begun in the structure of MnCoP, which is a measured one from the Crystallography Open Database"}, "ground_state": {"method": "r²SCAN", "program": "dft", "energy_above_hull_meV_per_atom": 0}, "notes_on_the_results": {"notes": ["Those differ slightly, which adds to the error of any difference between the runs, and can by itself fail a check.", "The mixing energy takes the end members on the cell's own k-points, and would be 0.5 meV per atom with them on their usual meshes. In our tests on small cells of metals, the k-points left errors of up to 4 meV per atom in the mixing energy.", "The structure is the supercell's average, in MnCoP's symmetry, and the atoms lie up to 0.08 Å from its sites. A learned potential took the relaxation's first steps, and DFT finished it.", "The formation energy is relative to ferromagnetic bcc Fe, antiferromagnetic δ-Mn (lower in r²SCAN than its usual form), ferromagnetic fcc Co (lower in r²SCAN than its usual form) and black P (measured enthalpies usually start from red P or else from white P, which lies higher)."]}, "run_times": {"this_property": ["r²SCAN single point, 4 runs (12 atoms, spin-polarised): from 14 s (72 k-points) to 24 s (320 k-points, light settings) on 4 vCPUs (AMD EPYC), summing to 77 s.", "r²SCAN single point, 16 runs (spin-polarised): from 9 s (12 atoms, 360 k-points, light settings) to 64 s (24 atoms, 300 k-points) on 16 vCPUs (AMD EPYC), summing to 5.9 min.", "r²SCAN relaxation, 3 runs (spin-polarised, 6 steps): from 18 s (12 atoms, 280 k-points) to 47 s (24 atoms, 162 k-points) on 16 vCPUs (AMD EPYC), summing to 97 s.", "r²SCAN single point with band energies (12 atoms, 660 k-points, bands at 282 k-points, spin-polarised): 26 s on 16 vCPUs (AMD EPYC).", "The learned potential PET-OMat, first guess at the structure, which DFT may not use (12 atoms): 8 s on 4 vCPUs (AMD EPYC).", "r²SCAN single point, 2 runs (12 atoms): 9 s (360 k-points, light settings) and 15 s (72 k-points, spin-polarised) on 4 vCPUs (AMD EPYC).", "r²SCAN single point, 28 runs (spin-polarised): from 6 s (12 atoms, 360 k-points, light settings) to 9.1 min (60 atoms, 168 k-points) on 16 vCPUs, summing to 19 min.", "r²SCAN relaxation, 6 runs (spin-polarised): from 14 s (12 atoms, 320 k-points, 7 steps) to 8.0 min (60 atoms, 64 k-points, 6 steps) on 16 vCPUs, summing to 11 min.", "r²SCAN single point (12 atoms, 320 k-points, spin-polarised, light settings): 1.9 min on 16 vCPUs (AMD EPYC).", "r²SCAN single point with band energies (12 atoms, 720 k-points, bands at 300 k-points, spin-polarised): 25 s on 16 vCPUs (AMD EPYC).", "The learned potential PET-OMat, relaxations of the shaken end members, with the choice of their supercell (60 atoms): 18 s on 4 vCPUs (Intel Xeon).", "icet and the learned potential PET-OMat, search for a special quasirandom structure, and its relaxation to start DFT from (60 atoms): 22 s on 4 vCPUs (Intel Xeon).", "Together these used 11 vCPU-hours.", "Its runs, timed or not, include those on its pure end members."]}}